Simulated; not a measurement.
{"formula": "SrRh3Cu2", "space_group": "P6/mmm", "property": "optical response and colour of a metal", "method": {"name": "r²SCAN", "program": "dft", "known_error": "In our tests on 21 metals, its reflectance near 633 nm missed the measured one by 4 percentage points in the median, but by 19 to 28 in copper, TiN and AuAl₂, and in an earlier test by 38 in VN."}, "notes": ["The spectrum is that of independent particles, without local fields or spin–orbit coupling. The free electrons' damping isn't calculated, but taken as 0.1 eV. The transitions between bands are smeared by 0.1 eV, and their lifetimes, which would smooth peaks and dips, are left out.", "A reflectance is a flat surface's at normal incidence, and the colour is that of its mirror reflection in daylight. They and ε are means over polarisations. The film is free-standing and has that mean ε, and the sunlight is AM1.5G. The sphere is far smaller than the wavelength, and a value for a range is a mean over photon energy.", "r²SCAN puts the filled d bands of Cu too high, so any transitions from them begin too low, in a true metal by some tenths of an eV. These are the figures of the magnetic order that is given, and can change much with that order. The plasma energy and colour can be far off if the moments are false.", "The lowest plasmon is taken as the first energy at which ε₁ rises through zero with an ε₂ under 2, or under 5 if that zero is sharp. The strongest peak of energy loss can lie far higher. Over 8 eV ε₁ often grazes zero, so the plasmon can be many eV wide, and another zero could have counted. Its energy hasn't been tested against measurement.", "The remaining notes are on the crystal's structure and ground state.", "r²SCAN can give a metal moments that are too large, or that the real one lacks, and can choose the wrong order."], "caution": "The crystal's structure or ground state is in some doubt; see the notes after the results.", "structure": {"cell": {"a": 5.31, "c": 4.093}, "sites": [["Sr", "1a", 0, 0, 0], ["Rh", "3g", 0.5, 0, 0.5], ["Cu", "2c", "1/3", "2/3", 0]], "relaxed_in": "r²SCAN", "starting_structure": "a calculated one from the Alexandria database"}, "values": {"unscreened_plasma_energy_of_free_electrons_eV": 3.71, "least_unscreened_plasma_energy_over_polarisations_eV": 2.73, "polarisation_of_plasmon_and_onset": "across c", "lowest_plasmon_eV": 9.19, "interband_onset_eV": null, "reflectance_percent": {"450 nm": 60, "550 nm": 67, "633 nm": 69, "650 nm": 69}, "permittivity_at_633_nm": {"ε1": -14, "ε2": 24}, "interband_ε2": {"0.5 eV": 83, "0.75 eV": 80, "1 eV": 46, "1.25 eV": 47, "1.5 eV": 35, "2 eV": 23, "3 eV": 10, "5 eV": 5.3}, "plasmonic_quality_−ε1/ε2_at_633_nm": 0.57, "colour_CIELAB": {"L*": 86, "a*": -1, "b*": 5, "C*": 5}, "sunlight_absorbed_by_an_opaque_piece_percent": 31, "daylight_through_a_10_nm_film_percent": 21, "width_of_hyperbolic_range_eV": 0.0, "absorption_of_a_small_sphere_in_water_um2_per_um3": {"400 to 700 nm": 17, "700 to 1350 nm": 3.3}, "mean_interband_ε2_from_800_to_2500_nm": 56}, "ground_state": {"method": "r²SCAN", "program": "dft", "energy_above_hull_meV_per_atom": 31, "magnetic_order": "antiferromagnetic"}, "notes_on_the_results": {"notes": ["The free electrons' plasma energy is 3.71 eV (4.1 across c and 2.7 along c). The plasmon is given for light polarised across c, where the crystal conducts best. That polarisation's ε₁ first rises through zero at 7.73 eV, but with an ε₂ of 2.6 that is too damped to count as a plasmon. With such a loss a zero counts only if its width is under a fifth of its energy, and this one's width is 3.74 eV. The lowest zero that is sharp, or has little loss, is the plasmon at 9.19 eV. By axis, the lowest plasmons are: none under 8 eV (a zero at 7.73 eV is too damped) across c and 7.95 eV (a zero at 0.59 eV is too damped) along c.", "For light polarised across c, the ε₂ of the transitions between bands is already over 1 at 0.3 eV, the lowest energy that is looked at, so no onset is given. A clear window, in which it stays under 1 just above the plasmon, is looked for only where the plasmon lies under 5 eV.", "At 633 nm, depending on the polarisation, it reflects 68% across c and 71% along c, a contrast of 3 points.", "The absorption of a small sphere of it in water has no strong, clear peak between 0.5 and 5 eV, but rises to 91 μm² per μm³ by 5 eV. The sphere's plasmon needs ε₁ near −3.5 and a small ε₂.", "From 0.59 eV to 1.61 eV, ε₁ is negative for one polarisation and positive for another, and that is the widest of several such stretches. But to count as hyperbolic it has to be larger in size than ε₂ in both, and no such range is 0.05 eV wide. Within that stretch it comes nearest at 1.11 eV, where ε is −19 + 44i across c and 17 + 41i along c.", "The remaining notes are on the crystal's structure and ground state.", "The ground state leaves out spin–orbit coupling, which is strong on Rh, and can change or remove the moments, and with them the order and any gap."]}, "run_times": {"this_property": ["r²SCAN single point with independent-particle optics (12 atoms, 600 k-points, 201 bands, k·p interpolation between the k-points, spin-polarised): 2.4 min on 16 vCPUs (AMD EPYC)."]}}